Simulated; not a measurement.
{"formula": "C11H13NO2", "space_group": "C2", "property": "spin–orbit splittings at the band edges", "method": {"name": "r²SCAN with spin–orbit coupling", "program": "dft", "known_error": "In our tests on 11 semiconductors with no atom heavier than tellurium, r²SCAN's split-off energies were typically 5% under the measured ones (in Carrier and Wei, arXiv:cond-mat/0403409), while its gaps are usually too narrow, and its spin splittings have had only one test against measurement (Sakano et al., arXiv:1205.3005)."}, "notes": ["The bands, and so the gap, were made self-consistent with spin–orbit coupling, with no atom moved.", "Coordinates of k are in the reciprocal axes of the conventional cell.", "The remaining notes are on the crystal's structure and ground state.", "In a crystal of molecules, the gap in r²SCAN+rVV10 was typically 35 to 45% narrower than by G₀W₀ in our tests."], "structure": {"cell": {"a": 14.744, "b": 5.972, "c": 11.757, "beta": 120}, "sites": [["C", "4c", 0.0076, 0, 0.2247], ["C", "4c", 0.0224, 0.8335, 0.3297], ["C", "4c", 0.0371, 0.6488, 0.7014], ["C", "4c", 0.1013, 0.9805, 0.896], ["C", "4c", 0.1074, 0.8784, 0.4642], ["C", "4c", 0.1233, 0.5924, 0.8362], ["C", "4c", 0.1228, 0.739, 0.9422], ["C", "4c", 0.1225, 0.0886, 0.5234], ["C", "4c", 0.1793, 0.7121, 0.5389], ["C", "4c", 0.2033, 0.1217, 0.651], ["C", "4c", 0.2305, 0.4438, 0.2828], ["H", "4c", 0.0248, 0.5343, 0.6227], ["H", "4c", 0.0171, 0.1717, 0.2627], ["H", "4c", 0.0624, 0.682, 0.9638], ["H", "4c", 0.0702, 0.2252, 0.4691], ["H", "4c", 0.0862, 0.0677, 0.0468], ["H", "4c", 0.1183, 0.4163, 0.8577], ["H", "4c", 0.1474, 0.0533, 0.2475], ["H", "4c", 0.1576, 0.0295, 0.8652], ["H", "4c", 0.1658, 0.4613, 0.1829], ["H", "4c", 0.1747, 0.5482, 0.4961], ["H", "4c", 0.199, 0.6109, 0.8401], ["H", "4c", 0.1983, 0.7288, 0.0329], ["H", "4c", 0.2163, 0.2831, 0.6989], ["O", "4c", 0.0847, 0.9613, 0.1874], ["O", "4c", 0.1137, 0.1344, 0.9941], ["N", "4c", 0.2423, 0.2429, 0.3386]], "relaxed_in": "r²SCAN+rVV10", "starting_structure": "a measured one from the Crystallography Open Database"}, "values": {"r²SCAN_gap_without_the_coupling_eV": 3.24, "r²SCAN_gap_with_the_coupling_eV": 3.24, "valence_top_at": "zone-boundary point k = (1, 0, −0.5)", "conduction_bottom_at": "Γ", "valence_spin_splitting_meV": 0, "valence_spin_splitting_coefficient_α_eV_Å": "under 0.05", "conduction_spin_splitting_meV": 0, "conduction_spin_splitting_coefficient_α_eV_Å": "under 0.05"}, "ground_state": {"method": "r²SCAN+rVV10", "program": "dft", "energy_above_hull_meV_per_atom": 185, "magnetic_order": "none"}, "notes_on_the_results": {"notes": ["Without the coupling, neither edge is a threefold level that lies clear of the other bands, so no split-off energy is given.", "Spins at the valence edge: the band's two branches lie within 1 meV of each other. Near the zone-boundary point k = (1, 0, −0.5) they have no splitting that is linear in k, or one with a coefficient under 0.05 eV Å.", "Spins at the conduction edge: the band's two branches lie within 1 meV of each other. Near Γ they have no splitting that is linear in k, or one with a coefficient under 0.05 eV Å.", "The remaining notes are on the crystal's structure and ground state.", "Its volume ends 8% smaller than in the measured structure from which it began. The calculation leaves out thermal and zero-point expansion."]}, "run_times": {"this_property": ["r²SCAN single point, 2 runs (54 atoms): 9 s (24 k-points) and 22 s (100 k-points) on 16 vCPUs (AMD EPYC).", "r²SCAN single point with band energies, 2 runs (54 atoms, 24 k-points): 16 s (bands at 35 k-points) and 28 s (bands at 65 k-points) on 16 vCPUs (AMD EPYC).", "r²SCAN+SOC single point with band energies (54 atoms, 24 k-points, with a search for the band edges over many further k-points): 69 s on 16 vCPUs (AMD EPYC).", "Together these used 38 vCPU-minutes."]}}